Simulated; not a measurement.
{"formula": "Ba2MgV2Si4O14", "space_group": "P1", "property": "magnetic ground state among collinear orders", "method": {"name": "r²SCAN+U (U = 1 eV on V)", "program": "dft", "known_error": "On oxides and halides with a U in our tests, it told rightly whether a magnet has a net moment or is an antiferromagnet in 158 of 184, missed measured ordered moments by 0.3 μB on average, and gave an order to 10 of 11 that really have none. Its competing phases and elements may have used any of our builds. Put on one zero, their energies agreed within 0.13 meV per atom in nine of ten, but about one magnetic run in fifty ended in another state."}, "notes": ["The moments are spins alone, and a site's is that within a sphere whose radius is about 0.4 of its atom's shortest bond.", "A label such as V1 counts that element's sites, in the structure's order.", "In our tests on oxides, the gap in r²SCAN with a U missed measured ones by 0.5 eV on average, and was about as often too wide as too narrow."], "caution": "Some of these results are doubtful; see the notes after them.", "values": {"magnetic_order": "ferromagnetic", "kind_of_order_is_decided_in_this_method": false, "net_moment_μB_per_formula_unit": 4.0, "magnetisation_T": 0.15, "site_moments_μB": {"V1": 1.36, "V2": 1.5, "O3": -0.08}, "list_of_orders": [{"order": "spins opposed in none of the V1–V2 pairs at 3.15 Å, all of the V1–V1 pairs at 5.53 Å, all of the V1–V2 pairs at 5.75 Å and none at 6.09 Å", "energy_meV_per_magnetic_atom": -0.4}, {"order": "spins opposed in none of the V1–V2 pairs at 3.15 Å, all of the V1–V1 pairs at 5.53 Å, all of the V1–V2 pairs at 5.75 Å and all at 6.09 Å", "energy_meV_per_magnetic_atom": -0.4}, {"order": "spins opposed in none of the V1–V2 pairs at 3.15 Å, all of the V1–V1 pairs at 5.53 Å, none of the V1–V2 pairs at 5.75 Å and none at 6.09 Å", "energy_meV_per_magnetic_atom": -0.4}, {"order": "parallel spins", "energy_meV_per_magnetic_atom": 0}, {"order": "spins opposed in all of the V1–V2 pairs at 3.15 Å, all of the V1–V1 pairs at 5.53 Å, all of the V1–V2 pairs at 5.75 Å and none at 6.09 Å", "energy_meV_per_magnetic_atom": 44}]}, "structure": {"cell": {"a": 5.526, "b": 7.327, "c": 8.016, "alpha": 89.24, "beta": 72.29, "gamma": 85.65}, "sites": [["Ba", "1a", 0, 0, 0], ["Ba", "1a", 0.4011, 0.4888, 0.1692], ["Mg", "1a", 0.0386, 0.3877, 0.725], ["V", "1a", 0.2663, 0.7102, 0.6472], ["V", "1a", 0.3293, 0.9954, 0.3421], ["Si", "1a", 0.5916, 0.2108, 0.7772], ["Si", "1a", 0.6669, 0.7712, 0.7586], ["Si", "1a", 0.8156, 0.7163, 0.3417], ["Si", "1a", 0.8219, 0.2767, 0.3688], ["O", "1a", 0.0861, 0.8015, 0.2742], ["O", "1a", 0.108, 0.1866, 0.2718], ["O", "1a", 0.2163, 0.9448, 0.573], ["O", "1a", 0.2591, 0.5089, 0.5241], ["O", "1a", 0.2938, 0.2633, 0.8259], ["O", "1a", 0.3874, 0.7025, 0.8564], ["O", "1a", 0.6125, 0.1809, 0.3063], ["O", "1a", 0.6171, 0.8041, 0.244], ["O", "1a", 0.6488, 0.9889, 0.8009], ["O", "1a", 0.6786, 0.741, 0.5531], ["O", "1a", 0.737, 0.2958, 0.9008], ["O", "1a", 0.7708, 0.2753, 0.582], ["O", "1a", 0.8416, 0.493, 0.3013], ["O", "1a", 0.9028, 0.6683, 0.8062]], "relaxed_in": "r²SCAN+U (U = 1 eV on V)", "starting_structure": "a calculated one from the Alexandria database"}, "ground_state": {"method": "r²SCAN+U", "program": "dft", "energy_above_hull_meV_per_atom": 93}, "notes_on_the_results": {"notes": ["By their coarse meshes of k-points, the list's energies can be several meV off.", "The magnetic order is undecided, since the lowest states are too close to rank with confidence. One of them has opposed spins and no net moment, and the values are for another.", "No state is clearly lower than this one, of those found from 18 collinear starts. The list's distances and energies, per V, are from rougher runs with fewer k-points, on the structure relaxed from parallel spins. With the full k-points, and relaxed only where that promised a gain, the best other state lies 0.4 meV per V lower. That is so slight that parallel spins are shown by convention. The list leaves out further states, from −0.3 up.", "The electrons with a U may settle in several states, and this is the lowest that a search found in this cell."]}}